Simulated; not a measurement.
{"formula": "RbMg2Cd2Sb3", "space_group": "Pmmm", "property": "spin–orbit splittings at the band edges", "method": {"name": "r²SCAN with spin–orbit coupling", "program": "our DFT code", "known_error": "In our tests on 11 semiconductors with no atom heavier than tellurium, r²SCAN's split-off energies were typically 5% under the measured ones (in Carrier and Wei, arXiv:cond-mat/0403409), while its gaps are usually too narrow, and its spin splittings have had only one test against measurement (Sakano et al., arXiv:1205.3005)."}, "notes": ["The bands, and so the gap, were made self-consistent with spin–orbit coupling, with no atom moved.", "The crystal has an inversion, which with time reversal keeps every level twofold, so no band's spins are split.", "The remaining notes are on the crystal's structure and ground state.", "Without spin–orbit coupling, a narrow gap in r²SCAN+rVV10 of a compound of Sb, Te, Hg or Tl can be too wide as well as too narrow.", "With spin–orbit coupling a gap in r²SCAN+rVV10 is usually too narrow, so it needn't be nearer the real one than the gap without."], "structure": {"cell": {"a": 4.654, "b": 4.693, "c": 11.231}, "sites": [["Rb", "1a", 0, 0, 0], ["Mg", "2s", 0.5, 0, 0.3357], ["Cd", "2r", 0, 0.5, 0.334], ["Sb", "1c", 0, 0, 0.5], ["Sb", "2t", 0.5, 0.5, 0.1905]], "relaxed_in": "r²SCAN+rVV10", "starting_structure": "a calculated one from the Open Quantum Materials Database"}, "values": {"r²SCAN_gap_without_the_coupling_eV": 0.62, "r²SCAN_gap_with_the_coupling_eV": 0.46, "valence_top_at": "Γ", "conduction_bottom_at": "Γ", "valence_split_off_energy_eV": 0.62, "valence_spin_splitting_meV": 0, "valence_spin_splitting_coefficient_α_eV_Å": 0, "conduction_spin_splitting_meV": 0, "conduction_spin_splitting_coefficient_α_eV_Å": 0}, "ground_state": {"method": "r²SCAN+rVV10", "program": "our DFT code", "energy_above_hull_meV_per_atom": 0, "magnetic_order": "none"}, "repeats": [{"of": "a study of the band edges with spin–orbit coupling", "report": ["VASP calculated the crystal again in r²SCAN with spin–orbit coupling, self-consistently and with no atom moved. VASP's levels were taken at the k-points of our DFT code's edges. The bands without the coupling are our DFT code's.", "Band gap with the coupling: 0.45 eV, direct, at Γ.", "Without the coupling, the valence edge at Γ has three levels within 137 meV. With it, the second pair of levels there lies 87 meV lower than the first, and the third 653 meV lower. That fits one threefold level which the crystal field has split, with a split-off energy of 601 meV, though the levels' orbitals weren't examined.", "Without the coupling, the conduction edge isn't a threefold level that lies clear of the other bands, so it gets no split-off energy.", "The crystal has an inversion, which with time reversal keeps every level twofold, so no band's spins are split."]}], "notes_on_the_results": {"notes": ["Without the coupling, the valence edge at Γ has three levels within 137 meV. With it, the second pair of levels there lies 88 meV lower than the first, and the third 670 meV lower. That fits one threefold level which the crystal field has split, with a split-off energy of 618 meV, though the levels' orbitals weren't examined.", "Without the coupling, the conduction edge isn't a threefold level that lies clear of the other bands, so it gets no split-off energy."]}, "run_times": {"this_property": ["Our DFT code, r²SCAN single point, 2 runs (8 atoms): 9 s (36 k-points) and 13 s (168 k-points) on 4 vCPUs (Intel Xeon).", "Our DFT code, r²SCAN single point with band energies (8 atoms, 100 k-points, bands at 118 k-points): 8 s on 16 vCPUs (AMD EPYC).", "Our DFT code, r²SCAN single point with band energies (8 atoms, 100 k-points, bands at 11 k-points): 12 s on 4 vCPUs (AMD EPYC).", "Our DFT code, r²SCAN+SOC single point with band energies (8 atoms, 60 k-points, with a search for the band edges over many further k-points): 11 s on 16 vCPUs (Intel Xeon).", "Together these used 7.3 vCPU-minutes."]}}